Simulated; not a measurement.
{"formula": "U3O8", "space_group": "Ama2", "property": "magnetic ordering temperature, exchange couplings and magnons", "method": {"name": "r²SCAN linear response, with a classical Monte Carlo", "program": "The DFT code and UppASD 6.0.2", "known_error": "Our tests had too few crystals with such spins to give its error."}, "notes": ["These values belong to the calculated collinear order, which may well not be the real one, and another order would have others.", "The spins are turned slightly, with all the electrons free to relax, and the energy is mapped on E = −Σ J e·e over pairs of unit vectors, so a positive J favours parallel spins.", "The response is on a k-mesh of 90 points, with 232 empty bands and a smearing of 0.05 eV.", "The response leaves out the U with which the crystal was relaxed.", "The Curie–Weiss temperature is much rougher than an ordering temperature, and can have the wrong sign where couplings compete.", "With the same couplings, quantum spins S would have mean-field and Curie–Weiss temperatures (S + 1)/S times as large as these classical ones.", "An element's sites are numbered as they come in the structure.", "The remaining notes are on the crystal's structure and ground state.", "The ground state's moments on uranium are the spins alone, without the orbital moments that spin–orbit coupling brings. The real moments on uranium, and their order, may be quite different, or they may vanish.", "In our tests on UO₂, CeO₂ and CeF₃, the gap in r²SCAN+U was about 1 to 3 eV too narrow (against the measured gaps in Chen and Kaltsoyannis, J. Phys. Chem. C 126, 11426, 2022; Lukens et al., Chemical Science, 2023; and Itoh et al., Journal of Luminescence, 2009).", "With spin–orbit coupling a gap in r²SCAN+U is usually too narrow, so it needn't be nearer the real one than the gap without.", "r²SCAN+U can choose the wrong magnetic order, or give one to a crystal that really has none.", "With a U, an order of the f orbitals can distort a crystal far more than it really does."], "caution": "Some of these results are doubtful; see the notes after them.", "structure": {"cell": {"a": 8.316, "b": 12.002, "c": 6.736}, "sites": [["U", "4b", 0.25, 0.0002, 0], ["U", "4b", 0.25, 0.1719, 0.4707], ["U", "4b", 0.25, 0.3251, 0.9667], ["O", "4a", 0, 0, 0.0057], ["O", "4b", 0.25, 0.0018, 0.3836], ["O", "4b", 0.25, 0.1304, 0.7692], ["O", "4b", 0.25, 0.1712, 0.1525], ["O", "4b", 0.25, 0.3307, 0.6389], ["O", "4b", 0.25, 0.3808, 0.2602], ["O", "8c", 0.016, 0.3219, 0.9625]], "relaxed_in": "r²SCAN+U (U = 1 eV on uranium)", "starting_structure": "a calculated one from the Materials Project"}, "values": {"curie_temperature_K": null}, "ground_state": {"method": "r²SCAN+U", "program": "dft", "energy_above_hull_meV_per_atom": 0, "magnetic_order": "ferrimagnetic", "kind_of_order_is_decided_in_this_method": false}, "notes_on_the_results": {"notes": ["Because of the f moments of U, none of the figures below is given as a value.", "In this calculation it is an insulator. Its spins are U1 1.00 and U2 1.00 μB, with what they induce around them. Spin–orbit coupling is left out, and the functional describes the f moments of U badly, so what follows may be far from the truth.", "The chief couplings in meV, each with the first atom's number of such neighbours and how their spins lie: U1–U2 −0.04 (1 at 3.78 Å, opposed), −0.63 (1 at 3.95 Å, opposed), −1.89 (1 at 4.12 Å, opposed), −0.07 (2 at 5.62 Å, opposed); U1–U1 −3.61 (2 at 4.16 Å, parallel); U2–U2 −0.05 (4 at 5.67 Å, parallel).", "All of one atom's couplings add up to: U1 −4.28, U2 +2.48 meV. In such a sum each counts as positive where it favours this order. The model fades them out between 7 and 14 Å, and each sum is of the faded ones, though the chief couplings are given whole. In the model, parallel spins lie 2.9 meV per spin above this order, with the structure held.", "Cooled in UppASD, the model ends in a spiral or canted state, 3.5 meV per spin below this order. In that state the U1–U1 pairs at 4.16 Å that are parallel in this order have a mean cosine of −1.00, and the U1–U2 pairs at 5.62 Å that are opposed in this order have a mean cosine of +0.90.", "In a classical Monte Carlo (UppASD) the cooled state orders at 9.5 K, against 31 K in mean field. That state isn't the collinear order that was calculated. Couplings from small turns may not hold so far from the calculated order, so they suggest only that turning some spins would lower it. In one direction its order has next to no stiffness, since its layers or chains are hardly coupled or since couplings cancel, and a lone layer or chain of such spins never quite orders. So the Monte Carlo's figure is only an estimate: the temperature at which the order spreads across the finite sample that was simulated, or across one of its layers. Whether and where the real crystal orders would depend on its anisotropy and on quantum fluctuations, which are left out. The Curie–Weiss temperature is −26 K.", "In our tests this response put near neighbours' couplings up to about 4 meV too far in favour of the order that it started from. With couplings as weak as these, that can decide whether the order is stable, and raise its temperature and its magnons' energies and speeds.", "The remaining notes are on the crystal's structure and ground state.", "The crystal's relaxation began in space group P-62m with 11 atoms in the primitive cell, and didn't keep that symmetry.", "Its opposed U moments are equal, as in an antiferromagnet, and it counts as ferrimagnetic only because no symmetry relates their sites.", "Against the structure on which the magnetic orders were first compared, the lowest one's relaxation strains the crystal by up to 1.7% and shifts atoms by up to 0.14 Å."]}, "run_times": {"this_property": ["r²SCAN single point (22 atoms, 48 k-points, spin-polarised, light settings): 49 s on 16 vCPUs (AMD EPYC).", "r²SCAN single point with exchange couplings (22 atoms, 90 k-points, spin-polarised): 12 min on 32 vCPUs (AMD EPYC).", "UppASD, classical Heisenberg Monte Carlo temperature scan with the model's ground state (4 spins and 256 couplings per cell, supercells of some thousands of spins): 58 s on 16 vCPUs (AMD EPYC).", "Together these used 6.8 vCPU-hours."]}}